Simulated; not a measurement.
{"formula": "BaRhAuP", "space_group": "P4/nmm", "property": "relaxed structure and formation energy", "method": {"name": "r²SCAN", "program": "dft", "known_error": "On compounds other than oxides and halides in our tests, it missed measured formation enthalpies by 0.06 eV per atom and volumes by 1.6% on average. Its competing phases and elements may have used any of our builds. Put on one zero, their energies agreed within 0.13 meV per atom in nine of ten, but about one magnetic run in fifty ended in another state."}, "notes": ["A learned potential took the relaxation's first steps, and DFT finished it. No distortion of lower symmetry was looked for, except any that an order of spins or orbitals brings, so the crystal may be unstable against one.", "The values with spin–orbit coupling rest on a further run, with no atom moved. All the others leave it out.", "The hull is built from a list of measured and predicted phases of these elements, in the same method. Most of those were relaxed by a learned potential and then loosely by DFT, which in a few left the potential's cell as it was.", "In our tests the cohesive energies of 22 transition metals missed by 0.4 eV per atom on average, and a compound carries its elements' errors in proportion.", "The states at the Fermi level are averaged over about 0.1 eV.", "The formation energy is relative to bcc Ba, fcc Rh, fcc Au and black P (measured enthalpies usually start from red P or else from white P, which lies higher).", "Our list of phases has no other structure of this formula, so none was compared."], "values": {"formation_energy_eV_per_atom": -0.924, "energy_above_hull_meV_per_atom": 70, "cohesive_energy_eV_per_atom": 4.5, "band_gap_eV": 0.0, "states_at_fermi_level_per_eV_per_atom": 0.49, "unenhanced_sommerfeld_coefficient_mJ_per_K2_per_mol_of_atoms": 1.16, "density_g_per_cm3": 8.6, "volume_Å3_per_atom": 22.6, "magnetic_order": "none", "formation_energy_with_spin_orbit_eV_per_atom": -0.921, "band_gap_with_spin_orbit_eV": 0.0, "states_at_fermi_level_with_spin_orbit_per_eV_per_atom": 0.49, "dimensions_of_bonding": 3, "is_polar": false, "nearest_neighbours_Å": {"Rh–P": 2.36, "Au–Au": 2.79, "Ba–P": 3.29}, "neighbours": {"Ba": "4 P at 3.29 Å and 4 Au at 3.41 Å", "Rh": "4 P at 2.36 Å and 4 Rh at 2.79 Å [RhP₄ tetrahedron]", "Au": "4 Au at 2.79 Å and 4 Ba at 3.41 Å", "P": "4 Rh at 2.36 Å and 4 Ba at 3.29 Å [PRh₄Ba₄ square antiprism]"}, "shortest_distances_of_other_pairs_Å": {"Ba–Rh": 3.62, "Ba–Ba": 3.94}, "lowest_mixture_of_other_formulas": [{"formula": "BaRh2P2", "space_group": "I4/mmm", "share_of_atoms": 0.625, "formation_energy_eV_per_atom": -1.1, "structure_is_from": "the Materials Project"}, {"formula": "BaAu2", "space_group": "P6/mmm", "share_of_atoms": 0.375, "formation_energy_eV_per_atom": -0.816, "structure_is_from": "the Materials Project"}], "energy_above_that_mixture_meV_per_atom": 70}, "structure": {"origin_choice": 2, "cell": {"a": 3.942, "c": 11.638}, "sites": [["Ba", "2c", 0.25, 0.25, 0.2613], ["Rh", "2a", 0.75, 0.25, 0], ["Au", "2b", 0.75, 0.25, 0.5], ["P", "2c", 0.25, 0.25, 0.8884]], "relaxed_in": "r²SCAN", "before_relaxation": {"source": "a calculated one from the Alexandria database", "space_group": "P4/nmm", "origin_choice": 2, "cell": {"a": 3.977, "c": 11.709}, "sites": [["Ba", "2c", 0.25, 0.25, 0.2585], ["Rh", "2a", 0.75, 0.25, 0], ["Au", "2b", 0.75, 0.25, 0.5], ["P", "2c", 0.25, 0.25, 0.8876]]}}, "notes_on_the_results": {"notes": ["Through its 4 P, Ba shares edges with 4 Ba and 4 Rh, and corners with 4 Ba (Ba–P–Ba 116°) and 8 Rh. Through its 4 P, Rh shares edges with 4 Ba and 4 Rh, and corners with 8 Ba and 4 Rh (Rh–P–Rh 113°). That count leaves out Au.", "No lower state came from starting with parallel or opposed spins."]}, "run_times": {"relaxation_and_ground_state": ["The learned potential PET-MAD, first guess at the structure, which DFT may not use (8 atoms): 14 s on 4 vCPUs (AMD EPYC).", "r²SCAN single point, 11 runs: from 6 s (8 atoms, 243 k-points, light settings) to 20 s (16 atoms, 98 k-points, spin-polarised, light settings) on 4 vCPUs, summing to 2.0 min.", "r²SCAN single point, 2 runs (16 atoms, spin-polarised, light settings): 11 s (100 k-points) and 19 s (128 k-points) on 16 vCPUs (AMD EPYC).", "r²SCAN relaxation (8 atoms, 196 k-points, 5 steps): 16 s on 4 vCPUs (AMD EPYC).", "r²SCAN single point with band energies (8 atoms, 256 k-points, bands at 126 k-points): 18 s on 4 vCPUs (Intel Xeon).", "r²SCAN single point with density of states (8 atoms, 128 k-points, 1,024-point k-mesh for the density of states): 17 s on 4 vCPUs (AMD EPYC).", "r²SCAN+SOC single point with density of states (8 atoms, 128 k-points, 1,024-point k-mesh for the density of states): 20 s on 16 vCPUs (AMD EPYC).", "Together these used 26 vCPU-minutes."]}}